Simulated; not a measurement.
{"formula": "ErAl2", "space_group": "Fd-3m", "property": "electric field gradients and quadrupole couplings", "method": {"name": "r²SCAN", "program": "our DFT code", "known_error": "In our tests on 74 crystals, 83 quadrupole couplings of various elements lay typically 10% from the measured ones, and within 25% four times in five, though small ones can be far off."}, "notes": ["The gradients are for atoms at rest. Vzz is the tensor's principal value of largest size. A coupling is the size of eQVzz/h, for the isotope's tabulated quadrupole moment Q (Stone, IAEA, INDC(NDS)-0833, 2021).", "In our tests on five metals of lanthanides with 4f in the core, each relaxed in both codes, our DFT code's and VASP's gradients at atoms other than the lanthanide and Pt differed by up to a quarter, and small ones and their asymmetries by more.", "Any hyperfine field from the 4f moments of Er is left out.", "The remaining notes are on the crystal's structure and ground state.", "Er is calculated as trivalent, with its 4f electrons held in the core, so their moment and levels are left out. Its PAW file is pslibrary's, regenerated with an added f projector that was set by agreement with VASP."], "caution": "The crystal's structure or ground state is in some doubt; see the notes after the results.", "values": {"sites": {"Er": {"Vzz_1e21_V_per_m2": 0.0}, "Al": {"Vzz_1e21_V_per_m2": 1.05, "asymmetry": 0.0, "Vzz_axis": "along ⟨111⟩", "isotope": "27Al", "quadrupole_coupling_size_MHz": 3.73, "highest_NQR_line_MHz": 1.12}}}, "structure": {"origin_choice": 2, "cell": {"a": 7.78}, "sites": [["Er", "8a", 0.125, 0.125, 0.125], ["Al", "16d", 0.5, 0.5, 0.5]], "relaxed_in": "r²SCAN", "starting_structure": "a calculated one from the Materials Project"}, "ground_state": {"method": "r²SCAN", "program": "our DFT code", "energy_above_hull_meV_per_atom": 0, "magnetic_order_without_4f_moments": "none"}, "notes_on_the_results": {"notes": ["Among the atoms of Al, Vzz lies along 4 different directions.", "By Löwdin's projections, Al's p orbital along the axis of Vzz holds 0.66 electrons, and the two across it 0.83 each on average. These counts move charge from anions to cations, so they compare only between sites with like neighbours, and to about 0.03 electron. In our tests an imbalance of under 0.2 electron followed the gradient poorly.", "The remaining notes are on the crystal's structure and ground state.", "Learned potentials relaxed some other structures of this formula and put them higher, and DFT didn't calculate them, so one may still be lower."]}, "run_times": {"this_property": ["Our DFT code, r²SCAN single point with electric field gradients, 2 runs (6 atoms): 6 s (12×12×12 k-mesh) and 8 s (15×15×15 k-mesh) on 4 vCPUs (AMD EPYC).", "Our DFT code, r²SCAN single point (6 atoms, 9×9×9 k-mesh): 5 s on 4 vCPUs (AMD EPYC).", "Together these used 76 vCPU-seconds."]}}